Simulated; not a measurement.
{"formula": "Tl3PrTm2Se6", "space_group": "C2/m", "property": "band gap", "method": {"name": "HSE06, without phonons or spin–orbit coupling, but for the values that name the coupling", "program": "our DFT code", "known_error": "In our tests on six semiconductors with 4f electrons in the core, HSE06's gap was narrower than the measured one, mostly an edge of absorption, by 0.35 eV on average and by up to 0.6."}, "notes": ["HSE06's band edges were sought on its k-mesh, at points where the ground state's bands lie at or near their edges, and where its own levels pointed to a narrower gap. So a place that symmetry doesn't fix is usually taken from those bands, and is only rough.", "Real 4f levels can lie within the gap, and absorb light below it.", "Coordinates of k are in the reciprocal axes of the conventional cell.", "The remaining notes are on the crystal's structure and ground state.", "Pr and Tm are calculated as trivalent, with their 4f electrons held in the core, so those moments and levels are left out. Their PAW files are pslibrary's, regenerated with an added f projector that was set by agreement with VASP.", "Tm's empty 4f level may really lie below the conduction band, and narrow the gap.", "The ground state's values with spin–orbit coupling are our DFT code's without it, plus the changes that VASP finds in r²SCAN, since our DFT code can't add it with our PAW files that hold 4f electrons in the core."], "values": {"band_gap_eV": 1.71, "gap_type": "indirect", "valence_top_at": "zone-boundary point k = (0, 0, 0.5)", "conduction_bottom_at": "near k = (0.55, 0.36, −0.45)", "least_direct_gap_eV": 2.0, "least_direct_gap_at": "zone-boundary point k = (0, 0, 0.5)", "band_gap_with_spin_orbit_eV": 1.64, "least_direct_gap_with_spin_orbit_eV": 1.85}, "structure": {"cell": {"a": 7.201, "b": 12.461, "c": 8.05, "beta": 107.33}, "sites": [["Tl", "2a", 0, 0, 0], ["Tl", "4g", 0, 0.3372, 0], ["Pr", "2d", 0, 0.5, 0.5], ["Tm", "4h", 0, 0.167, 0.5], ["Se", "4i", 0.22, 0, 0.7041], ["Se", "8j", 0.2432, 0.3261, 0.7079]], "relaxed_in": "r²SCAN+rVV10", "starting_structure": "a calculated one from the Alexandria database"}, "ground_state": {"method": "r²SCAN+rVV10", "program": "our DFT code", "energy_above_hull_meV_per_atom": 6, "band_gap_eV": 1.41, "band_gap_with_spin_orbit_eV": 1.35, "magnetic_order_without_4f_moments": "none"}, "notes_on_the_results": {"notes": ["The gap with spin–orbit coupling is HSE06's, less the 0.07 eV that the coupling takes from the gap in VASP's r²SCAN on this structure. That is only an estimate. The least direct gap with it is estimated in the same way. The coupling can't be added in our DFT code, since our PAW files with 4f electrons in the core are only scalar-relativistic."]}, "run_times": {"this_property": ["Our DFT code, HSE06 single point with band energies (12 atoms, 48 k-points, bands at 4 k-points): 5.3 min on 16 vCPUs (Intel Xeon)."]}}